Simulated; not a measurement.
{"formula": "In3UBr2Cl6", "space_group": "C2/m", "property": "refractive index and optical absorption", "method": {"name": "r²SCAN+U by independent particles, moved to HSE06's gap, without excitons, local fields, phonons or spin–orbit coupling", "program": "our DFT code", "known_error": "We have no test on magnets, and in our tests on 54 other crystals with direct gaps over 1.2 eV, it missed the refractive index measured below the gap by 3% on average."}, "notes": ["Spin–orbit coupling, which is left out, splits a partly filled f shell, and may change the gap and this spectrum markedly.", "The onsets share the error of HSE06's gap. We have no test on such magnets, and in our tests on four magnetic dioxides of actinides HSE06 missed the measured gap by 0.3 eV on average.", "The remaining notes are on the crystal's structure and ground state.", "The ground state's moments on uranium are the spins alone, without the orbital moments that spin–orbit coupling brings. The real moments on uranium, and their order, may be quite different, or they may vanish.", "The ground state's two gaps alone don't show whether spin–orbit coupling has inverted the bands.", "In our tests on UO₂, CeO₂ and CeF₃, the gap in r²SCAN+U was about 1 to 3 eV too narrow (against the measured gaps in Chen and Kaltsoyannis, J. Phys. Chem. C 126, 11426, 2022; Lukens et al., Chemical Science, 2023; and Itoh et al., Journal of Luminescence, 2009).", "With spin–orbit coupling a gap in r²SCAN+U is usually too narrow, unless the bands are inverted, so it needn't be nearer the real one than the gap without.", "r²SCAN+U can choose the wrong magnetic order, or give one to a crystal that really has none."], "caution": "Some of these results are doubtful; see the notes after them.", "structure": {"cell": {"a": 16.166, "b": 7.864, "c": 6.123, "beta": 94.29}, "sites": [["In", "2a", 0, 0, 0], ["In", "4f", 0.25, 0.25, 0.5], ["U", "2d", 0, 0.5, 0.5], ["Br", "4i", 0.1359, 0, 0.8009], ["Cl", "4i", 0.3537, 0, 0.2508], ["Cl", "8j", 0.0681, 0.2438, 0.2513]], "relaxed_in": "r²SCAN+U (U = 1 eV on uranium)", "starting_structure": "a calculated one from the Alexandria database"}, "values": {"refractive_index_at_long_wavelengths": 2.12, "electronic_permittivity": 4.5, "refractive_index_at_589_nm": 2.15, "refractive_index_at_589_nm_by_polarisation": {"at 30° from c": 1.94, "along b": 2.13, "at 26° from a": 2.35}, "birefringence_at_long_wavelengths": 0.247, "birefringence_at_589_nm": 0.41, "abbe_number": null, "onset_of_direct_absorption_at_1_per_μm_eV": 0.88, "onset_above_band_gap_eV": 0.06, "onset_of_direct_absorption_at_10_per_μm_eV": 2.75, "direct_absorption_at_589_nm_per_μm": 0.15, "efficiency_of_an_ideal_solar_cell_0.5_μm_thick_by_direct_absorption_percent": 18.6}, "ground_state": {"method": "r²SCAN+U", "program": "our DFT code", "energy_above_hull_meV_per_atom": 96, "magnetic_order": "antiferromagnetic", "kind_of_order_is_decided_in_this_method": false}, "repeats": [{"of": "an absorption spectrum", "report": ["Where the record gives no value, any figure that this repeat has for it isn't a value either.", "Optical spectrum by independent particles, in VASP with r²SCAN+U, on the structure that r²SCAN+U relaxed in our DFT code, without excitons, local fields, phonons or spin–orbit coupling. It takes from our DFT code what the highest bands add to ε₁. VASP's own direct gap at our DFT code's k-point is 0.24 eV, against 0.38 in our DFT code. VASP's spectrum is moved to the first run's gaps in HSE06, which weren't repeated here.", "It gives: Kane energy of the transition across the least direct gap, 0.00 eV; absorption coefficient at 589 nm, 0.04 per μm; refractive index at 589 nm, 2.07; birefringence at 589 nm, 0.368; electronic permittivity by independent particles, 4.67; long-wave birefringence by independent particles, 0.314.", "The following aren't converged in VASP, but are given, since they differ from our DFT code's by far more than they change between VASP's k-meshes: absorption coefficient at 589 nm (0.01 per μm on the coarser mesh); long-wave birefringence by independent particles (0.301 on the coarser mesh).", "What follows moves so much on a coarser k-mesh that VASP's result doesn't count as converged, and so it is set aside: photon energy at which absorption reaches 1 per μm, 0.92 eV (0.98 eV on the coarser); height of the onset of absorption above the band gap, 0.10 eV (0.16 eV on the coarser); spread of the onset of absorption between polarisations, 0.11 eV (0.18 eV on the coarser); limiting solar efficiency of a film 500 nm thick, 18.4% (17.2% on the coarser).", "A run of VASP's spectrum on a denser k-mesh didn't finish."]}], "notes_on_the_results": {"notes": ["Every transition is moved up by 0.45 eV, which makes the least direct gap 0.83 eV, as in HSE06. That is also its band gap, to within 0.02 eV.", "The transition across r²SCAN+U's least direct gap is forbidden or nearly so: its Kane energy 2|p|²/m is under 0.01 eV. The first transition at that point whose mean Kane energy is 1 eV or more lies 1.72 eV higher.", "Some polarisation reaches 1 per μm at 0.85 eV, and each has done so by 2.49 eV. But they don't all reach it at once until 2.78 eV.", "Up to 8 eV, the mean ε₂, smoothed by 0.1 eV, has peaks of 1.1 at 1.0 eV, 2.5 at 3.0 eV and 5.0 at 6.4 eV.", "Light of 589 nm lies above the direct gap, so the index there is the real part of a complex one, which we haven't tested and which can change fast with the wavelength. The mean index rises by 0.3510 from 656 to 486 nm, for an Abbe number of 3.3, which doesn't count, since the crystal absorbs at or near those wavelengths.", "Sunlight (AM1.5G) offers 53.3 mA/cm² above the band gap of 0.82 eV, of which a film 500 nm thick on a mirror, with no reflection at its front, absorbs 38.4. With only the radiative loss of a perfect absorber with that gap, a film's efficiency would be 18.6%. That is as uncertain as the absorption near the edge.", "The shift exceeds the gap that it corrects, so the strength of the absorption near the edge is uncertain. Where that absorption is strong, the index is uncertain too, even at long wavelengths. In a magnet one shift for all transitions is crude, and those within an ion's own shell, which colour many such crystals, are missing. With uranium, spin–orbit coupling could lower the edge by anything from almost nothing to about 1.2 eV, and no value from this spectrum is corrected for that. If p, d or f levels of uranium form a band edge, spin–orbit coupling mixes them, which can brighten a weak or forbidden transition, though not one that parity forbids, and can shrink the spread between polarisations. r²SCAN+U misplaces the f levels of uranium, so the transitions from or to them are unreliable.", "The remaining notes are on the crystal's structure and ground state.", "The crystal's relaxation moved far from the starting structure.", "The magnetic order is undecided, since the lowest states are too close to rank with confidence."]}, "run_times": {"this_property": ["Our DFT code, HSE06 single point with band energies, 2 runs (24 atoms, 12 k-points, bands at 6 k-points, spin-polarised): 9.3 to 18 min each on 32 vCPUs (Intel Xeon).", "Our DFT code, PBEsol+U single point, 2 runs (24 atoms, 4 k-points, spin-polarised): 25 s to 5.2 min each on 4 vCPUs (Intel Xeon).", "Our DFT code, PBEsol+U search for the lowest filling of the orbitals (24 atoms, 4 k-points, spin-polarised, light settings): 7.2 min on 4 vCPUs (Intel Xeon).", "Our DFT code, r²SCAN+U single point with independent-particle optics, 2 runs (24 atoms, 72 k-points, spin-polarised): 2.3 min (1 k-point for the optics, 56 empty bands) and 2.8 h (158 empty bands, k·p interpolation between the k-points) on 16 vCPUs (Intel Xeon).", "Together these used 61 vCPU-hours."]}}